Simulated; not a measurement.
{"formula": "SmCo2Si2", "space_group": "I4/mmm", "property": "orbital make-up of the electronic states", "method": {"name": "r²SCAN, with Löwdin's projections of the states", "program": "our DFT code", "known_error": "In our tests on 61 crystals, our DFT code and VASP agreed within 0.05 eV on a centre and 1 point on a share nine times in ten, but another choice of orbitals often changes a share by 10 to 60% of itself, and typically moves a centre by 0.1 eV, or by 0.3 for an early metal's d and 0.7 for a metal's p."}, "notes": ["Our DFT code projects the states on free atoms' orbitals, made orthogonal by Löwdin's method, and our own script averages over energy, so counts and shares are approximate.", "A shell's centre is the mean energy of the middle 80% of its filled states, over all its element's atoms, and its marks are the means around their 10% and 90% points. Its count includes its share of the bonds, so a formally empty shell has one too.", "Energies are from the Fermi level, and states are counted down to −12 eV, or −17 for Sm 5d and Si 3p. A shell may have gaps between its marks, so its centre is a mean and needn't be a level. Weight in a distant band can pull a mark far out, and the centre too.", "Densities of states are of both spins, and are converged to about 5%, except beside narrow peaks and in dips. Those at the Fermi level are averaged over about 0.1 eV, so beside a steep edge they take in its tail.", "The rest of the states lies in shells that aren't named, such as most elements' outer s, or in no orbital, as between the atoms. Most metals' empty p shells aren't projected on, so their neighbours' counts and shares take in part of that weight.", "The d shell of Sm is wide enough to take in part of the neighbours' states, so its weight in the filled states and at the Fermi level can be too high.", "The remaining notes are on the crystal's structure and ground state.", "Sm is calculated as trivalent, with its 4f electrons held in the core, so their moment and levels are left out. Its PAW file is pslibrary's, regenerated with an added f projector that was set by agreement with VASP."], "structure": {"cell": {"a": 3.886, "c": 9.865}, "sites": [["Sm", "2a", 0, 0, 0], ["Co", "4d", 0, 0.5, 0.25], ["Si", "4e", 0, 0, 0.3677]], "relaxed_in": "r²SCAN", "starting_structure": "a calculated one from the Materials Project"}, "values": {"filled_shells": {"Sm 5d": {"electrons_per_atom": 2.4, "centre_eV": -3.01, "lower_mark_eV": -8.2, "upper_mark_eV": -0.5}, "Co 3d": {"electrons_per_atom": 8.0, "centre_eV": -2.15, "lower_mark_eV": -3.9, "upper_mark_eV": -1.0}, "Si 3p": {"electrons_per_atom": 2.9, "centre_eV": -3.62, "lower_mark_eV": -6.1, "upper_mark_eV": -1.5}}, "states_at_the_fermi_level_per_eV_per_atom": 0.46, "mean_states_per_eV_per_atom_in_ranges_from_the_fermi_level": {"−1.5 to 0 eV": 0.78, "−0.3 to 0 eV": 0.38, "0 to 0.3 eV": 0.61, "0 to 1.5 eV": 0.56}, "shares_at_the_fermi_level_percent": {"Co 3d": 54, "Sm 5d": 22, "Si 3p": 16, "the rest": 9}, "states_at_the_fermi_level_per_eV_per_atom_of_its_element": {"Sm 5d": 0.49, "Co 3d": 0.62, "Si 3p": 0.18}}, "ground_state": {"method": "r²SCAN", "program": "our DFT code", "energy_above_hull_meV_per_atom": 0, "magnetic_order_without_4f_moments": "none"}, "notes_on_the_results": {"notes": ["Within 1.5 eV of the Fermi level the density of states, per eV and atom and averaged over about 0.1 eV, is highest (1.71) at the lower end of that range. Within 1.5 eV of the Fermi level it is lowest (0.22) at the upper end of that range."]}, "run_times": {"this_property": ["Our DFT code, r²SCAN single point with density of states (5 atoms, 10×10×10 k-mesh, 18×18×18 k-mesh for the density of states): 27 s on 4 vCPUs (AMD EPYC)."]}}